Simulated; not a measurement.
{"material": "amorphous Ni₅₀Y₅₀", "nominal_atomic_percent": {"Ni": 50.0, "Y": 50.0}, "how_its_cells_were_made": "The learned potential PET-MAD-S 1.6 cooled 6 melts of about 100 atoms (starting temperature 1600 to 1900 K) at 13 to 15 K/ps, with its pressure corrected to DFT's, to 45% of their starting temperature, and then to 300 K in a few ps. VASP, in r²SCAN at one k-point, without spin, then relaxed each glass's atoms and volume at 0 K. So fast a quench leaves more disorder than a real glass has, and the composition may really crystallise or unmix.", "cell": "Number 3 of 6. One cell's values scatter about the glass's.", "atoms_in_the_cell": {"Ni": 50, "Y": 50}, "structure": {"method": "A learned potential's quench, relaxed in r²SCAN by VASP.", "cubic_cell_side_angstrom": 12.679, "positions_angstrom": {"Ni": [[11.65, 0.96, 5.73], [7.99, 11.57, 9.07], [6.62, 4.5, 2.3], [8.91, 6.52, 11.18], [12.67, 5.79, 9.78], [0.79, 2.35, 5.21], [2.5, 2.41, 1.32], [10.12, 2.53, 7.38], [8.03, 0.95, 12.42], [5.36, 11.67, 1.04], [3.85, 10.53, 12.08], [6.31, 6.57, 11.75], [1.64, 5.08, 0.27], [3.88, 6.0, 8.54], [1.49, 10.0, 2.51], [12.39, 3.58, 10.6], [0.02, 10.42, 9.08], [12.26, 12.39, 10.26], [10.31, 4.92, 6.62], [3.9, 0.39, 11.65], [11.07, 3.61, 1.73], [6.89, 9.07, 3.39], [1.21, 7.1, 11.47], [9.54, 9.77, 8.6], [9.75, 8.48, 12.51], [6.05, 3.02, 7.32], [3.33, 11.2, 3.77], [11.8, 6.46, 7.72], [6.88, 7.89, 5.43], [11.31, 1.79, 9.39], [5.98, 9.28, 12.47], [9.02, 4.68, 2.12], [6.11, 5.45, 6.47], [10.09, 12.52, 1.23], [5.12, 4.48, 11.21], [1.6, 5.54, 7.86], [12.26, 12.22, 0.06], [3.63, 2.79, 11.91], [5.13, 1.22, 6.1], [5.16, 9.57, 4.86], [12.34, 8.62, 3.97], [4.07, 3.67, 3.04], [6.14, 0.09, 8.08], [1.5, 10.47, 7.17], [0.31, 3.17, 0.35], [5.74, 10.44, 8.85], [8.18, 4.04, 7.16], [6.04, 2.2, 11.37], [10.69, 6.88, 5.39], [3.14, 6.58, 6.35]], "Y": [[0.52, 11.45, 4.68], [8.24, 5.59, 4.63], [3.19, 11.15, 9.61], [6.08, 12.01, 3.78], [1.48, 7.53, 1.6], [7.73, 4.18, 12.32], [1.0, 9.96, 11.71], [4.06, 11.49, 6.51], [12.44, 1.21, 2.24], [10.02, 11.23, 11.18], [8.61, 2.0, 2.18], [8.1, 1.72, 9.53], [11.14, 8.09, 10.1], [7.6, 8.78, 10.45], [4.81, 6.34, 4.16], [1.6, 8.0, 8.62], [2.46, 8.85, 4.94], [6.22, 11.98, 11.14], [10.06, 4.61, 9.37], [4.29, 5.25, 0.86], [10.98, 6.47, 2.74], [1.32, 4.15, 2.85], [7.47, 10.47, 6.69], [7.61, 7.23, 1.31], [10.82, 3.3, 4.59], [9.34, 8.97, 4.27], [10.51, 12.26, 7.91], [11.5, 10.01, 1.63], [3.01, 1.33, 4.15], [10.67, 1.9, 12.01], [5.28, 1.8, 1.18], [8.78, 7.21, 7.47], [9.93, 12.26, 4.13], [6.12, 3.11, 4.51], [4.41, 1.87, 9.19], [8.04, 1.3, 6.27], [4.08, 7.82, 11.03], [7.99, 10.67, 1.23], [12.67, 3.53, 7.66], [4.5, 9.33, 1.98], [0.55, 6.15, 5.43], [1.34, 1.36, 11.24], [6.44, 5.14, 9.17], [11.63, 9.18, 6.76], [11.54, 5.58, 12.37], [1.01, 0.39, 7.7], [5.08, 8.11, 7.43], [2.41, 4.68, 10.4], [3.39, 3.89, 6.38], [2.56, 12.18, 1.2]]}}, "density": {"method": "The volume that VASP's r²SCAN gave after the learned potential's quench.", "known_error": "Against 31 measured amorphous metals it was 3% high on average, and its root-mean-square error in a change was 9%.", "g_per_cm3": 6.01}, "resistivity": {"method": "Calculated by the Kubo–Greenwood formula, in r²SCAN without spin, by our plane-wave PAW DFT code, at 500 eV on a shifted 3×3×3 mesh. The formula's delta function is broadened to a half-width of 0.1 eV at 1/e of its height. The conductivity is averaged over the axes. The structure is VASP's relaxed one, with no thermal motion, so the temperature enters only by the Fermi function. Spin–orbit coupling, localisation beyond the cell, and a real sample's impurities, voids and surfaces are left out.", "known_error": "It narrowly missed our bar on 93 measured amorphous metals with under 40% of Mn, Fe and Co. It was about 10% low on average, and the root-mean-square error of the logarithm was 26% (32% among films), against 53% for one constant. By a split made afterwards, the 71 that are based on transition metals give 21% against 28%, with 83% of clearly different pairs in the right order, where our bar is 85%. All ten that measure over 300 µΩ cm came out at 0.4 to 0.7 of that. Only one of the 93 held nitrogen, and none was a boride or phosphide of an early transition metal.", "at_300_k_microohm_cm": 192.0, "at_other_broadenings_microohm_cm": {"0.05 eV": 195.0, "0.2 eV": 182.0, "0.4 eV": 184.0}, "notes_on_the_results": {"cautions": ["Among the checked alloys that were calculated at 100 to 200 µΩ cm, one constant did as well as this method (22%), so a small difference from another such alloy may not be real."]}}, "density_of_states": {"method": "Our sums over the same levels, in r²SCAN without spin, by our plane-wave PAW DFT code, each broadened by exp(−x²/s²) with s = 0.15 eV, and counting both spins.", "known_error": "It wasn't checked against measurements. A measured Sommerfeld coefficient is larger than the bare one, by the electrons' coupling to vibrations and spins.", "at_the_fermi_level_per_ev_and_atom": 0.79}, "run_times": ["r²SCAN ground state and Kubo–Greenwood sums in our DFT code (100 atoms): 467 s on 16 vCPUs (AMD EPYC)."]}